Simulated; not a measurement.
{"formula": "Fe2Ni2Ir", "space_group": "C2/m", "property": "Mössbauer parameters", "of": {"nucleus": "193Ir"}, "method": {"name": "r²SCAN", "program": "dft", "known_error": "These runs use the DFT code's usual PAW data, as the ground state did."}, "notes": ["The hyperfine field rests on the calculated magnetic order, leaves out its orbital and dipolar parts, which can be as large, and isn't given as a value. It has hardly been tested at this nucleus, and may be several times off.", "Spin–orbit coupling is left out, which can move the gradients at and beside Ir. In our tests it moved some heavy elements' by next to nothing, and Bi's in Bi₂Se₃ by over half.", "The gradients are those of the magnetic state, whose order, uneven filling of the orbitals or slight distortion can give a site a gradient or an asymmetry that the structure's symmetry forbids.", "The remaining notes are on the crystal's structure and ground state.", "r²SCAN puts the magnetic metals Cr, Fe and Co too low in energy beside many of their compounds, so one that has been made can seem unstable, most of all where that element is among its competing phases.", "The magnetic orders were compared without spin–orbit coupling, which is strong on Ir, and can change which is lowest.", "r²SCAN can give a metal moments that are too large, or that the real one lacks, and can choose the wrong order."], "values": {"sites": {"Ir": {"isomer_shift_mm_per_s": 0.76, "quadrupole_splitting_mm_per_s": -0.83, "Vzz_1e21_V_per_m2": -5.13, "asymmetry": 0.54, "Vzz_axis": "towards a neighbouring Fe", "contact_hyperfine_field_T": null}}}, "structure": {"cell": {"a": 7.979, "b": 3.642, "c": 5.697, "beta": 133.29}, "sites": [["Fe", "4i", 0.4096, 0, 0.2119], ["Ni", "4i", 0.197, 0, 0.5945], ["Ir", "2a", 0, 0, 0]], "relaxed_in": "r²SCAN", "starting_structure": "a calculated one from the Alexandria database"}, "ground_state": {"method": "r²SCAN", "program": "dft", "energy_above_hull_meV_per_atom": 76, "magnetic_order": "ferromagnetic"}, "notes_on_the_results": {"notes": ["The parameters are for atoms at rest. Velocities are for the γ ray of 73 keV. The splitting has the sign of eQVzz, for the ground level's tabulated quadrupole moment Q of +751 mb (Stone, IAEA, INDC(NDS)-0833, 2021).", "At Ir the calculation gives a contact hyperfine field of −140.9 T, counted as positive along the crystal's net spin moment.", "By Löwdin's projections in the DFT code, Ir's d orbitals hold 8.19 electrons, and dxy + dx²−y² − (dxz + dyz)/2 − dz² is −0.06, with z along the axis of Vzz. These counts move charge from anions to cations, so they compare only between sites with like neighbours, and to about 0.03 electron. A positive imbalance makes Vzz more positive, but uneven p orbitals, which aren't counted, often outweigh it.", "The isomer shift is against Ir metal, from the density at the nucleus by a straight line that is fitted to the measured shifts of 7 sites. So few sites make the known error itself unsure, and five of them are complex ions, which we calculated in salts of our own choice."]}, "run_times": {"this_property": ["r²SCAN single point with electric field gradients (5 atoms, 6,912 k-points, spin-polarised): 2.7 min on 16 vCPUs (Intel Xeon).", "r²SCAN single point with electric field gradients on a coarser k-mesh as a check (5 atoms, 3,072 k-points, spin-polarised): 60 s on 16 vCPUs (Intel Xeon).", "r²SCAN single point (5 atoms, 1,512 k-points, spin-polarised): 46 s on 16 vCPUs (AMD EPYC).", "Together these used 72 vCPU-minutes."]}}